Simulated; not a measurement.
{"formula": "MgZrSb2", "space_group": "P-3m1", "property": "electric field gradients and quadrupole couplings", "method": {"name": "r²SCAN+rVV10", "program": "dft", "known_error": "In our tests on 74 crystals, 83 quadrupole couplings of various elements lay typically 10% from the measured ones, and within 25% four times in five, though small ones can be far off."}, "notes": ["The gradients are for atoms at rest. Vzz is the tensor's principal value of largest size. A coupling is the size of eQVzz/h, for the isotope's tabulated quadrupole moment Q (Stone, IAEA, INDC(NDS)-0833, 2021).", "Spin–orbit coupling is left out, which can move the gradients at and beside Sb. In our tests it moved some heavy elements' by next to nothing, and Bi's in Bi₂Se₃ by over half."], "caution": "Some of these results are doubtful; see the notes after them.", "structure": {"cell": {"a": 4.112, "c": 6.915}, "sites": [["Mg", "1a", 0, 0, 0], ["Zr", "1b", 0, 0, 0.5], ["Sb", "2d", "1/3", "2/3", 0.2497]], "relaxed_in": "r²SCAN+rVV10", "starting_structure": "a calculated one from the Alexandria database"}, "values": {"sites": {"Mg": {"Vzz_1e21_V_per_m2": -0.83, "asymmetry": 0.0, "isotope": "25Mg", "quadrupole_coupling_size_MHz": 4.0, "highest_NQR_line_MHz": 1.2}, "Zr": {"Vzz_1e21_V_per_m2": -4.34, "asymmetry": 0.0, "isotope": "91Zr", "quadrupole_coupling_size_MHz": 18.5, "highest_NQR_line_MHz": 5.55}, "Sb": {"Vzz_1e21_V_per_m2": -2.68, "asymmetry": 0.0, "Vzz_axis": "along c", "isotope": "121Sb", "quadrupole_coupling_size_MHz": 35.2, "highest_NQR_line_MHz": 10.6}}}, "ground_state": {"method": "r²SCAN+rVV10", "program": "dft", "energy_above_hull_meV_per_atom": 12, "magnetic_order": "none"}, "notes_on_the_results": {"notes": ["By Löwdin's projections, Sb's p orbital along the axis of Vzz holds 1.43 electrons, and the two across it 1.36 each on average. These counts move charge from anions to cations, so they compare only between sites with like neighbours, and to about 0.03 electron. In our tests an imbalance of under 0.2 electron followed the gradient poorly.", "At Mg and Zr, a coarser mesh of k-points may change the gradient by up to a quarter, or by 0.04 × 10²¹ V/m² where it is small."]}, "run_times": {"this_property": ["r²SCAN+rVV10 single point with electric field gradients, 2 runs (4 atoms): 15 s (4,356 k-points) and 21 s (11,664 k-points) on 16 vCPUs (Intel Xeon).", "r²SCAN+rVV10 single point (4 atoms, 2,560 k-points): 31 s on 4 vCPUs (Intel Xeon).", "Together these used 12 vCPU-minutes."]}}